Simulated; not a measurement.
{"material": "MgY on diamond(001)", "family": "contacts to diamond", "design": {"semiconductor": "diamond", "face": "(001)", "contact": "MgY", "termination": null}, "name": "MgY on diamond(001)", "semiconductor": "diamond", "semiconductor_face": "(001)", "contact": "MgY", "contact_structure": "relaxed from COD 1539461", "contact_space_group": "Pm-3m", "spin": "none, so any magnetic order is left out", "terminating_element": null, "segregated_element": null, "method": "Periodic cells of alternating semiconductor and contact, each with two interfaces and its own orientation of the contact, which takes the strain. The learned potential PET-MAD chose each cell's endings and arrangement. Our DFT code then relaxed all but the semiconductor's middle in r²SCAN (PAW, 480 eV). A barrier joins r²SCAN's Fermi level to the bulk's HSE06 band edges through the electrostatic potential in that middle, with spin–orbit coupling in the valence edge. It and the interface energy are means of the cell's two interfaces. The interface energy is against the bulk semiconductor and the strained contact, whose strain energy is the learned potential's, at the chemical potentials given, which are in the middle of any range that is left free, and against the pure element for any added atoms. That with no reservoir has each cell at the potentials that favour it least, of those that the two crystals allow. A relaxation has settled once its forces are under 0.12 eV/Å and the next step promises under 0.03 eV, or once they are under 0.35 eV/Å and two steps have gained under 0.03 eV.", "check_against_measurements": {"summary": "This method failed its comparison with measurements on such contacts. Against published hole barriers of 38 contacts on bare or terminated diamond, it was 0.62 eV off (root mean square), and 0.31 eV too high on average. The difference between two contacts or terminations was 0.66 eV off, which ties with the 0.67 eV of predicting none. Compounds and interface energies are unchecked. That comparison came before terminated faces were made to keep their order, and a rerun of most of those cases was no better. The calculated gap is 5.30 eV, against a measured 5.47 (as quoted by Baumann and Nemanich, Journal of Applied Physics 83, 2072, 1998). So these values are this method's, and aren't known to be a real contact's.", "properties": {}}, "notes": ["with one cell, the barrier is that of the arrangement found, and another search could give a different one", "every interface is clean and at 0 K; the search lets the outer 3 to 4 Å of each crystal mix, which for a reactive metal can take up most or all of the contact, as that may be only 11 Å thick", "the search is short and can miss the lowest arrangement, and the barriers have no image lowering or band bending", "the k-mesh is shifted to leave out the zone's centre, so states at a band's very edge aren't sampled; a negative barrier means that the Fermi level lies in the band, and its size is rough", "VASP supplied the band edges' small steps from the k-mesh to the true extrema, and the spin–orbit shift"], "electron_barrier_eV": 4.51, "hole_barrier_eV": 0.79, "hse06_band_gap_eV": 5.3, "interface_energy_J_per_m2": 1.76, "interface_energy_with_no_reservoir_J_per_m2": 1.84, "values_are": "means over the cells", "cells_without_a_result": 0, "barrier_standard_error_eV": 0.14, "barrier_standard_error_is": "from the 0.14 eV by which such a contact's cells usually scatter", "chemical_potentials_against_the_elements_eV": {"C": 0.0, "Mg": -0.13, "Y": -0.13}, "cells": [{"contact_face": "(100)", "contact_strains_percent": [-6.7, -6.7], "area_angstrom2": 25.4, "formula": "C92Mg6Y8", "electron_barrier_eV": 4.51, "hole_barrier_eV": 0.79, "interface_energy_J_per_m2": 1.76, "k_mesh": [6, 6, 1], "largest_force_eV_per_angstrom": 0.254, "relaxation_settled": true, "thickest_mixed_layer_angstrom": 0.0, "contact_atoms": 14, "contact_atoms_over_3.6_angstrom_from_the_semiconductors": 10, "structure_from_the_learned_potential": {"lattice_angstrom": [[5.035, 0.0, 0.0], [0.0, 5.035, 0.0], [1.241, 1.252, 36.465]], "species": ["Mg", "Mg", "Y", "Y", "C", "C", "C", "C", "C", "C", "C", "C", "C", "C", "C", "C", "C", "C", "C", "C", "C", "C", "C", "C", "C", "C", "C", "C", "C", "C", "C", "C", "C", "C", "C", "C", "C", "C", "C", "C", "C", "C", "C", "C", "C", "C", "C", "C", "C", "C", "C", "C", "C", "C", "C", "C", "C", "C", "C", "C", "C", "C", "C", "C", "C", "C", "C", "C", "C", "C", "C", "C", "C", "C", "C", "C", "C", "C", "C", "C", "C", "C", "C", "C", "C", "C", "C", "C", "C", "C", "C", "C", "C", "C", "C", "C", "Y", "Y", "Mg", "Mg", "Y", "Y", "Mg", "Mg", "Y", "Y"], "cartesian_positions_angstrom": [[1.282, 0.006, -13.928], [3.797, 2.523, -13.841], [3.801, 0.001, -11.558], [1.283, 2.517, -11.136], [0.031, 4.189, -9.743], [0.031, 0.849, -9.739], [2.536, 4.189, -9.74], [2.53, 0.846, -9.742], [3.802, 3.877, -8.924], [3.795, 1.164, -8.92], [1.283, 3.876, -8.918], [1.281, 1.158, -8.918], [3.792, 2.526, -8.102], [1.275, 2.514, -8.088], [3.792, 0.001, -7.915], [1.27, -0.001, -7.91], [5.053, 2.523, -7.172], [2.534, 2.511, -7.174], [2.532, -0.004, -7.072], [5.048, 0.001, -7.065], [2.529, 3.757, -6.232], [5.049, 1.276, -6.228], [2.526, 1.268, -6.228], [0.008, 3.765, -6.22], [3.783, 3.761, -5.336], [1.271, 1.275, -5.338], [3.788, 1.276, -5.343], [1.272, 3.766, -5.338], [1.258, 0.002, -4.455], [3.774, 0.004, -4.457], [3.777, 2.515, -4.443], [1.26, 2.521, -4.445], [2.518, 2.518, -3.561], [2.518, 0.0, -3.561], [0.0, 2.518, -3.561], [0.0, 0.0, -3.561], [2.518, 3.777, -2.67], [2.518, 1.259, -2.67], [0.0, 3.777, -2.67], [0.0, 1.259, -2.67], [3.777, 1.259, -1.78], [3.777, 3.777, -1.78], [1.259, 1.259, -1.78], [1.259, 3.777, -1.78], [3.777, 2.518, -0.89], [3.777, 5.036, -0.89], [1.259, 2.518, -0.89], [1.259, 5.036, -0.89], [0.0, 0.0, 0.0], [0.0, 2.518, 0.0], [2.518, 0.0, 0.0], [2.518, 2.518, 0.0], [0.0, 1.259, 0.89], [0.0, 3.777, 0.89], [2.518, 1.259, 0.89], [2.518, 3.777, 0.89], [1.259, 3.777, 1.78], [1.259, 1.259, 1.78], [3.777, 3.777, 1.78], [3.777, 1.259, 1.78], [1.259, 0.0, 2.67], [1.259, 2.518, 2.67], [3.777, 0.0, 2.67], [3.777, 2.518, 2.67], [2.518, 2.518, 3.561], [2.518, 0.0, 3.561], [5.036, 2.518, 3.561], [5.036, 0.0, 3.561], [2.516, 1.26, 4.45], [-0.006, 1.26, 4.453], [2.516, 3.776, 4.447], [-0.001, 3.774, 4.46], [3.76, 1.261, 5.342], [1.275, 3.776, 5.342], [3.758, 3.778, 5.339], [1.268, 1.254, 5.34], [1.269, 2.515, 6.232], [3.759, 2.521, 6.233], [3.755, -0.001, 6.222], [1.265, -0.002, 6.23], [-0.002, 2.518, 7.078], [-0.009, 0.004, 7.067], [2.511, 0.002, 7.169], [2.512, 2.514, 7.176], [-0.005, 3.78, 7.916], [-0.003, 1.261, 7.92], [2.511, 3.776, 8.091], [2.513, 1.259, 8.102], [3.872, 3.78, 8.92], [1.153, 3.779, 8.917], [3.866, 1.263, 8.921], [1.159, 1.262, 8.924], [4.179, 5.032, 9.747], [0.836, 5.028, 9.744], [0.838, 2.53, 9.745], [4.184, 2.528, 9.744], [2.51, 3.779, 11.139], [-0.007, 1.26, 11.57], [2.513, 1.259, 13.826], [0.002, 3.778, 13.903], [2.517, 3.778, 16.078], [-0.001, 1.26, 16.069], [0.002, 3.778, 18.207], [2.519, 1.259, 18.216], [2.519, 3.776, 20.35], [0.001, 1.259, 20.35]]}, "structure_relaxed_in_r2scan": {"lattice_angstrom": [[5.035, 0.0, 0.0], [0.0, 5.035, 0.0], [1.256, 1.258, 36.032]], "species": ["Mg", "Mg", "Y", "Y", "C", "C", "C", "C", "C", "C", "C", "C", "C", "C", "C", "C", "C", "C", "C", "C", "C", "C", "C", "C", "C", "C", "C", "C", "C", "C", "C", "C", "C", "C", "C", "C", "C", "C", "C", "C", "C", "C", "C", "C", "C", "C", "C", "C", "C", "C", "C", "C", "C", "C", "C", "C", "C", "C", "C", "C", "C", "C", "C", "C", "C", "C", "C", "C", "C", "C", "C", "C", "C", "C", "C", "C", "C", "C", "C", "C", "C", "C", "C", "C", "C", "C", "C", "C", "C", "C", "C", "C", "C", "C", "C", "C", "Y", "Y", "Mg", "Mg", "Y", "Y", "Mg", "Mg", "Y", "Y"], "cartesian_positions_angstrom": [[1.263, 0.002, -13.844], [3.782, 2.519, -13.812], [3.779, 0.001, -11.567], [1.263, 2.518, -11.183], [0.008, 4.18, -9.748], [0.01, 0.856, -9.75], [2.516, 4.18, -9.745], [2.515, 0.856, -9.747], [3.781, 3.863, -8.916], [3.782, 1.175, -8.922], [1.26, 3.872, -8.907], [1.261, 1.163, -8.908], [3.78, 2.516, -8.111], [1.256, 2.516, -8.086], [3.777, 0.005, -7.928], [1.266, 0.001, -7.91], [5.03, 2.519, -7.172], [2.525, 2.513, -7.178], [2.525, -0.002, -7.063], [5.036, -0.003, -7.073], [2.522, 3.756, -6.23], [5.034, 1.271, -6.233], [2.522, 1.273, -6.225], [-0.001, 3.763, -6.23], [3.779, 3.762, -5.339], [1.257, 1.27, -5.341], [3.781, 1.271, -5.336], [1.26, 3.764, -5.346], [1.259, -0.003, -4.456], [3.776, -0.003, -4.455], [3.776, 2.518, -4.445], [1.259, 2.52, -4.45], [2.518, 2.518, -3.561], [2.518, 0.0, -3.561], [0.0, 2.518, -3.561], [0.0, 0.0, -3.561], [2.518, 3.777, -2.67], [2.518, 1.259, -2.67], [0.0, 3.777, -2.67], [0.0, 1.259, -2.67], [3.777, 1.259, -1.78], [3.777, 3.777, -1.78], [1.259, 1.259, -1.78], [1.259, 3.777, -1.78], [3.777, 2.518, -0.89], [3.777, 5.036, -0.89], [1.259, 2.518, -0.89], [1.259, 5.036, -0.89], [0.0, 0.0, 0.0], [0.0, 2.518, 0.0], [2.518, 0.0, 0.0], [2.518, 2.518, 0.0], [0.0, 1.259, 0.89], [0.0, 3.777, 0.89], [2.518, 1.259, 0.89], [2.518, 3.777, 0.89], [1.259, 3.777, 1.78], [1.259, 1.259, 1.78], [3.777, 3.777, 1.78], [3.777, 1.259, 1.78], [1.259, 0.0, 2.67], [1.259, 2.518, 2.67], [3.777, 0.0, 2.67], [3.777, 2.518, 2.67], [2.518, 2.518, 3.561], [2.518, 0.0, 3.561], [5.036, 2.518, 3.561], [5.036, 0.0, 3.561], [2.514, 1.26, 4.447], [-0.001, 1.259, 4.454], [2.517, 3.776, 4.445], [0.004, 3.776, 4.459], [3.762, 1.259, 5.338], [1.277, 3.776, 5.345], [3.762, 3.782, 5.339], [1.269, 1.259, 5.341], [1.272, 2.516, 6.232], [3.765, 2.519, 6.226], [3.762, 0.004, 6.232], [1.27, 0.002, 6.231], [-0.002, 2.517, 7.07], [-0.001, 0.003, 7.072], [2.515, 0.004, 7.174], [2.521, 2.516, 7.168], [0.001, 3.778, 7.914], [-0.002, 1.26, 7.928], [2.519, 3.776, 8.084], [2.518, 1.263, 8.104], [3.871, 3.777, 8.908], [1.167, 3.777, 8.909], [3.86, 1.262, 8.919], [1.174, 1.261, 8.917], [4.182, 5.032, 9.745], [0.857, 5.031, 9.747], [0.858, 2.524, 9.749], [4.183, 2.525, 9.748], [2.52, 3.778, 11.181], [0.002, 1.26, 11.572], [2.52, 1.26, 13.824], [0.002, 3.777, 13.858], [2.52, 3.777, 15.965], [0.002, 1.26, 16.005], [0.002, 3.777, 18.029], [2.519, 1.26, 18.042], [2.519, 3.777, 20.102], [0.002, 1.26, 20.054]]}}], "notes_on_the_results": {"notes": ["the search could add or remove atoms at the chemical potentials given, as if from a reservoir, and the interface energy includes what that gained; had the two crystals been their only source, with pure elements left over, the same cells would give 1.84 J/m², or less if those elements reacted in turn"]}, "run_times": ["structure search with the learned potential PET-MAD, 4 runs (106 to 226 atoms): 584 to 1,604 s each on 16 vCPUs (AMD EPYC).", "r²SCAN relaxation in our DFT code (106 atoms): 192 s on 16 vCPUs (AMD EPYC).", "r²SCAN single point in our DFT code (106 atoms): 105 s on 16 vCPUs (AMD EPYC)."]}